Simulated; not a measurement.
{"formula": "Ba3AgAu", "space_group": "Pnma", "property": "orbital make-up of the electronic states", "method": {"name": "r²SCAN, with Löwdin's projections of the states", "program": "our DFT code", "known_error": "In our tests on 61 crystals, our DFT code and VASP agreed within 0.05 eV on a centre and 1 point on a share nine times in ten, but another choice of orbitals often changes a share by 10 to 60% of itself, and typically moves a centre by 0.1 eV, or by 0.3 for an early metal's d and 0.7 for a metal's p."}, "notes": ["Our DFT code projects the states on free atoms' orbitals, made orthogonal by Löwdin's method, and our own script averages over energy, so counts and shares are approximate.", "A shell's centre is the mean energy of the middle 80% of its filled states, over all its element's atoms, and its marks are the means around their 10% and 90% points. Its count includes its share of the bonds, so a formally empty shell has one too.", "Energies are from the Fermi level, and states are counted down to −12 eV, or −17 for Ba 5p. A shell may have gaps between its marks, so its centre is a mean and needn't be a level. Weight in a distant band can pull a mark far out, and the centre too.", "Densities of states are of both spins, and are converged to about 5%, except beside narrow peaks and in dips. Those at the Fermi level are averaged over about 0.1 eV, so beside a steep edge they take in its tail.", "The rest of the states lies in shells that aren't named, such as most elements' outer s, or in no orbital, as between the atoms. Most metals' empty p shells aren't projected on, so their neighbours' counts and shares take in part of that weight.", "The empty d shell of Ba is projected on for the shares, and not for the counts.", "The d shell of Ba is wide enough to take in part of the neighbours' states, so its weight at the Fermi level can be too high.", "These states are calculated without spin–orbit coupling, which would split Au 5d and Ba 5p."], "values": {"filled_shells": {"Ba 5p": {"electrons_per_atom": 6.0, "centre_eV": -14.54, "lower_mark_eV": -14.8, "upper_mark_eV": -14.3}, "Ag 4d": {"electrons_per_atom": 9.9, "centre_eV": -4.84, "lower_mark_eV": -4.9, "upper_mark_eV": -4.7}, "Au 5d": {"electrons_per_atom": 9.8, "centre_eV": -4.79, "lower_mark_eV": -4.9, "upper_mark_eV": -4.7}}, "states_at_the_fermi_level_per_eV_per_atom": 0.76, "mean_states_per_eV_per_atom_in_ranges_from_the_fermi_level": {"−1.5 to 0 eV": 0.53, "−0.3 to 0 eV": 0.7, "0 to 0.3 eV": 0.88, "0 to 1.5 eV": 1.37}, "shares_at_the_fermi_level_percent": {"Ba 5d": 69, "Au 5d": 1, "Ag 4d": 1, "the rest": 29}, "states_at_the_fermi_level_per_eV_per_atom_of_its_element": {"Ba 5d": 0.88, "Ag 4d": 0.026, "Au 5d": 0.033}}, "structure": {"cell": {"a": 13.137, "b": 4.793, "c": 12.923}, "sites": [["Ba", "4c", 0.047, 0.25, 0.1345], ["Ba", "4c", 0.2296, 0.25, 0.8048], ["Ba", "4c", 0.3903, 0.25, 0.0609], ["Ag", "4c", 0.3034, 0.25, 0.5075], ["Au", "4c", 0.4923, 0.25, 0.8117]], "relaxed_in": "r²SCAN", "starting_structure": "a calculated one from the Alexandria database"}, "ground_state": {"method": "r²SCAN", "program": "our DFT code", "energy_above_hull_meV_per_atom": 32, "magnetic_order": "none"}, "notes_on_the_results": {"notes": ["Within 1.5 eV of the Fermi level the density of states, per eV and atom and averaged over about 0.1 eV, is highest (1.94) at +0.75 eV. Unaveraged, it is under 0.002, as in a gap or a very light band, from about −2.37 to −1.47 eV."]}, "run_times": {"this_property": ["Our DFT code, r²SCAN single point with density of states, 2 runs (20 atoms, 72 k-points, 350-point k-mesh for the density of states): 2.3 to 3.2 min each on 16 vCPUs (Intel Xeon).", "Of these, the runs added for the analysis of the shells (methods run: r²SCAN) used 37 vCPU-minutes.", "Of these, the runs added for the analysis of the Fermi level (methods run: r²SCAN) used 51 vCPU-minutes.", "A calculation may also rest on runs that weren't added for it."]}}